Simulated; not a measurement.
{"formula": "CuTaNbTe4", "space_group": "Pm", "property": "relaxed structure and formation energy", "method": {"name": "r²SCAN", "program": "dft", "known_error": "On compounds other than oxides and halides in our tests, it missed measured formation enthalpies by 0.06 eV per atom and volumes by 1.6% on average. Its competing phases and elements may have used any of our builds. Put on one zero, their energies agreed within 0.13 meV per atom in nine of ten, but about one magnetic run in fifty ended in another state."}, "notes": ["A learned potential took the relaxation's first steps, and DFT finished it. No distortion of lower symmetry was looked for, except any that an order of spins or orbitals brings, so the crystal may be unstable against one.", "The values with spin–orbit coupling rest on a further run, with no atom moved. All the others leave it out.", "The hull is built from a list of measured and predicted phases of these elements, in the same method. Most of those were relaxed by a learned potential and then loosely by DFT, which in a few left the potential's cell as it was.", "In our tests the cohesive energies of 22 transition metals missed by 0.4 eV per atom on average, and a compound carries its elements' errors in proportion.", "The states at the Fermi level are averaged over about 0.1 eV.", "A label such as Te1 counts that element's sites, in the structure's order.", "The formation energy is relative to fcc Cu, bcc Ta, bcc Nb and trigonal Te.", "Our list of phases has no other structure of this formula, so none was compared."], "values": {"formation_energy_eV_per_atom": -0.392, "energy_above_hull_meV_per_atom": 42, "cohesive_energy_eV_per_atom": 4.3, "band_gap_eV": 0.0, "states_at_fermi_level_per_eV_per_atom": 0.43, "unenhanced_sommerfeld_coefficient_mJ_per_K2_per_mol_of_atoms": 1.01, "density_g_per_cm3": 8.1, "volume_Å3_per_atom": 24.84, "magnetic_order": "none", "formation_energy_with_spin_orbit_eV_per_atom": -0.388, "band_gap_with_spin_orbit_eV": 0.0, "states_at_fermi_level_with_spin_orbit_per_eV_per_atom": 0.42, "dimensions_of_bonding": 3, "is_polar": true, "nearest_neighbours_Å": {"Cu–Te": 2.57, "Nb–Te": 2.74, "Ta–Te": 2.76}, "neighbours": {"Cu": "4 Te (1 at 2.57, 1 at 2.58 and 2 at 2.60 Å) and 1 Ta at 3.00 Å [CuTe₄, with angles of 90, 102, 108 and 125°]", "Ta": "6 Te at 2.76 to 3.01 Å, 1 Cu at 3.00 Å, 2 Nb at 3.09 Å and 2 Ta at 3.69 Å [TaTe₆ octahedron, angles 76 to 111°]", "Nb": "6 Te at 2.74 to 2.97 Å and 2 Ta at 3.09 Å [NbTe₆ octahedron, angles 76 to 113°]", "Te1 and Te2": "1 Cu at 2.57 to 2.58 Å, 2 Nb at 2.77 to 2.91 Å and 1 Ta at 2.79 to 3.01 Å", "Te3": "1 Nb at 2.74 Å and 2 Ta at 2.76 Å", "Te4": "2 Cu at 2.60 Å (90° apart), 2 Ta at 2.89 Å and 1 Nb at 2.97 Å"}, "shortest_distances_of_other_pairs_Å": {"Cu–Cu": 3.69, "Nb–Nb": 3.69}, "lowest_mixture_of_other_formulas": [{"formula": "Cu3TaTe4", "space_group": "P-43m", "share_of_atoms": 0.381, "formation_energy_eV_per_atom": -0.326, "structure_is_from": "the Materials Project"}, {"formula": "Ta2Te3", "space_group": "C2/m", "share_of_atoms": 0.238, "formation_energy_eV_per_atom": -0.421, "structure_is_from": "the Materials Project"}, {"formula": "NbTe2", "space_group": "P6_3/mmc", "share_of_atoms": 0.214, "formation_energy_eV_per_atom": -0.546, "structure_is_by_analogy": true}, {"formula": "Nb3Te4", "space_group": "P6_3/m", "share_of_atoms": 0.167, "formation_energy_eV_per_atom": -0.559, "structure_is_from": "the Materials Project"}], "energy_above_that_mixture_meV_per_atom": 42}, "structure": {"cell": {"a": 6.738, "b": 3.692, "c": 7.333, "beta": 107.55}, "sites": [["Cu", "1a", 0, 0, 0], ["Ta", "1a", 0.2172, 0, 0.4216], ["Nb", "1b", 0.5811, 0.5, 0.4104], ["Te", "1a", 0.4006, 0, 0.128], ["Te", "1a", 0.8968, 0, 0.6323], ["Te", "1b", 0.4044, 0.5, 0.7012], ["Te", "1b", 0.9027, 0.5, 0.2085]], "relaxed_in": "r²SCAN", "before_relaxation": {"source": "a calculated one, made by putting other elements into a structure from the Materials Project or the Crystallography Open Database and relaxing it with the learned potential PET-OMat", "space_group": "Pm", "cell": {"a": 6.764, "b": 3.66, "c": 7.408, "beta": 108.01}, "sites": [["Cu", "1a", 0, 0, 0], ["Ta", "1a", 0.2249, 0, 0.4242], ["Nb", "1b", 0.5854, 0.5, 0.4144], ["Te", "1a", 0.4026, 0, 0.1285], ["Te", "1a", 0.9043, 0, 0.6332], ["Te", "1b", 0.4145, 0.5, 0.7077], ["Te", "1b", 0.9032, 0.5, 0.2154]]}}, "notes_on_the_results": {"notes": ["Through its 4 Te, Cu shares a face with 1 Ta, and corners with 2 Cu (Cu–Te–Cu 90°), 3 Ta and 6 Nb. Through its 6 Te, Ta shares a face with 1 Cu, edges with 2 Ta and 4 Nb, and corners with 3 Cu. Through its 6 Te, Nb shares edges with 4 Ta and 2 Nb, and corners with 6 Cu.", "The NbTe₂ in the mixture lies 8 meV per atom below a measured form, which is in space group C2/m (COD 2310357).", "No lower state came from starting with parallel or opposed spins."]}, "run_times": {"relaxation_and_ground_state": ["The learned potential PET-MAD, first guess at the structure, which DFT may not use (7 atoms): 16 s on 4 vCPUs (AMD EPYC).", "r²SCAN single point, 9 runs (7 atoms): from 14 s (200 k-points, light settings) to 40 s (490 k-points) on 4 vCPUs (AMD EPYC), summing to 3.7 min.", "r²SCAN single point, 4 runs (14 atoms, spin-polarised, light settings): from 20 s (96 k-points) to 22 s (100 k-points) on 16 vCPUs (AMD EPYC), summing to 86 s.", "r²SCAN relaxation (7 atoms, 210 k-points, 7 steps): 18 s on 16 vCPUs (AMD EPYC).", "r²SCAN single point with band energies (7 atoms, 270 k-points, bands at 366 k-points): 22 s on 16 vCPUs (AMD EPYC).", "r²SCAN single point with density of states (7 atoms, 120 k-points, 960-point k-mesh for the density of states): 14 s on 16 vCPUs (AMD EPYC).", "r²SCAN+SOC single point with density of states (7 atoms, 120 k-points, 960-point k-mesh for the density of states): 45 s on 16 vCPUs (AMD EPYC).", "Together these used 65 vCPU-minutes."]}}